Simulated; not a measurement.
{"material": "amorphous Sb₃₁As₁₂Se₅₂Te₅", "family": "infrared chalcogenide glasses", "design": {"base": "Se", "second": "Te", "second_percent": 5, "third": "As", "third_percent": 12, "fourth": "Sb", "fourth_percent": 31}, "nominal_atomic_percent": {"As": 12.0, "Sb": 31.0, "Se": 52.0, "Te": 5.0}, "method": "One cell of this glass, which learned potentials quenched from the melt and DFT then relaxed. One cell's values scatter about the glass's. The melts were cooled under a load, which was chosen to bring six trial glasses near their measured densities. So fast a quench leaves more disorder than a real glass has, and the composition may really crystallise or unmix. VASP then calculated the cells in r²SCAN+rVV10 at one k-point, without spin. A learned potential proposes how the ions follow a strain or a field, and directions in which it slides are pinned. That can leave one cell's modulus a fifth too high. The moduli are Voigt's averages, an upper bound. Neighbours are counted within 0.4 Å of the sum of their covalent radii but not across four-membered rings, and their means are over the atoms. The mean bond length averages each kind of bond's median. The formation energy is from the elements' crystals and molecules, with no correction. The electrons' responses are plain r²SCAN's. The spectrum is of independent electrons on a finer mesh, with the empty bands raised by HSE06's shift. Tauc's line is fitted where α is 100,000 to 400,000 per cm. The index is at 1550 nm, from that spectrum alone. The index leaves out the defects' absorption, below the Tauc gap or under 0.25 eV in r²SCAN. A nearly gapless cell's index can be a fifth from the others'.", "check_against_measurements": {"summary": "Against measurements on chalcogenide films and glasses, this method's mean error, and its root-mean-square error in a change, were: density 3% low and 4% (32 cases, and 1 with no value); Young's modulus 14% low and 20% (32 cases); index 7% high and 11% (18 cases); dielectric constant κ 4% high and 24% (8 cases, and 2 with no value); Tauc gap 22% low and 29% (27 cases). Over amorphous materials of all sorts, they were 1% high and 2% for 50 bond lengths, and 1% high and 13% for 53 coordination numbers. Between like materials the Tauc gap did no better than predicting no change. There were too few cases to judge dielectric constant κ. No formation energy or thermal conductivity was compared.", "properties": {"density": {"bar": "met", "least_change_taken_as_resolved": "10%"}, "Young's modulus": {"bar": "missed, with an error in a change of 20%, against a bar of 13% and 44% for predicting no change", "least_change_taken_as_resolved": "22%"}, "refractive index": {"bar": "missed, with an error in a change of 11%, against a bar of 3.5% and 22% for predicting no change", "least_change_taken_as_resolved": "13%"}, "mean bond length": {"bar": "missed, with an error in a change of 2.7% among films, against a bar of 2% and 22% for predicting no change", "least_change_taken_as_resolved": "4%"}, "mean coordination number": {"bar": "missed, with an error in a change of 13% (15% among films), against a bar of 10% and 69% for predicting no change", "least_change_taken_as_resolved": "17%"}}, "failed": {"Tauc gap, between like materials": "an error in a change of 29%, against a bar of 9% and 24% for predicting no change"}}, "atoms_in_the_cell": {"As": 12, "Sb": 32, "Se": 53, "Te": 5}, "density_g_per_cm3": 5.078, "youngs_modulus_gpa": 16.164, "mean_coordination": 2.529, "mean_bond_length_angstrom": 2.612, "formation_energy_ev_per_atom": -0.135, "static_dielectric_constant": 21.944, "refractive_index": 3.253, "tauc_gap_ev": 1.354, "bulk_modulus_gpa": 14.155, "shear_modulus_gpa": 6.171, "electronic_dielectric_constant": 9.995, "hse06_gap_between_levels_at_gamma_ev": 1.493, "failures": [], "structure_from_the_learned_potential": {"cubic_cell_side_angstrom": 14.479, "positions_angstrom": {"As": [[11.446, 0.739, 9.554], [8.483, 1.454, 11.515], [5.984, 7.665, 13.274], [8.114, 1.489, 3.526], [13.127, 6.363, 1.668], [9.106, 0.047, 9.547], [0.898, 8.944, 0.853], [10.845, 3.633, 1.896], [1.743, 3.714, 1.578], [11.394, 9.342, 2.83], [7.348, 3.423, 10.476], [1.758, 12.962, 4.066]], "Sb": [[11.219, 1.412, 0.503], [4.846, 6.523, 5.699], [2.418, 9.414, 4.434], [7.169, 13.416, 13.799], [3.426, 3.407, 7.618], [6.163, 10.778, 10.838], [14.363, 9.438, 11.721], [11.1, 3.101, 8.179], [5.902, 0.8, 8.313], [8.287, 12.27, 3.519], [3.17, 2.631, 3.736], [12.544, 14.437, 3.941], [0.238, 13.887, 8.41], [1.955, 0.999, 11.994], [13.918, 3.529, 10.603], [3.991, 12.101, 7.217], [8.987, 8.491, 11.19], [11.818, 12.642, 11.445], [4.344, 1.018, 1.052], [8.409, 6.359, 8.076], [9.498, 3.481, 4.96], [13.679, 12.45, 0.563], [13.846, 6.888, 5.334], [3.621, 11.785, 13.677], [10.335, 9.253, 5.331], [7.08, 9.777, 6.458], [3.038, 8.175, 9.838], [4.976, 5.463, 1.19], [1.243, 5.845, 12.873], [12.26, 7.344, 8.546], [9.263, 4.955, 13.262], [7.769, 8.253, 2.537]], "Se": [[10.42, 2.801, 11.902], [13.983, 5.6, 7.632], [8.576, 2.987, 7.415], [2.772, 7.92, 12.482], [7.756, 14.344, 5.234], [12.153, 4.749, 0.154], [12.986, 12.041, 3.033], [12.162, 13.476, 8.052], [9.808, 0.154, 2.327], [7.458, 6.703, 5.542], [6.792, 4.416, 12.581], [0.667, 9.054, 9.214], [6.449, 7.658, 10.884], [9.938, 11.824, 5.454], [2.174, 4.258, 5.484], [5.175, 2.437, 10.237], [5.198, 7.962, 2.146], [13.478, 7.008, 12.186], [4.787, 5.569, 8.102], [13.278, 9.871, 0.079], [1.156, 11.333, 5.737], [0.177, 2.018, 8.559], [8.988, 8.947, 8.609], [2.298, 14.252, 14.281], [5.286, 12.647, 1.075], [3.631, 10.682, 10.291], [0.166, 8.897, 3.149], [1.749, 7.618, 6.149], [6.573, 12.049, 7.743], [8.6, 3.811, 1.151], [6.435, 10.372, 3.908], [6.423, 1.382, 14.093], [2.529, 5.964, 1.85], [11.768, 2.505, 5.739], [8.203, 7.524, 14.232], [4.643, 8.942, 6.876], [2.28, 10.865, 1.318], [11.272, 12.681, 14.039], [5.619, 13.276, 11.699], [10.654, 6.163, 6.812], [13.512, 1.028, 1.751], [9.265, 12.483, 10.853], [11.077, 6.926, 2.81], [1.785, 4.66, 10.61], [5.315, 2.279, 6.258], [9.473, 10.206, 1.647], [10.002, 6.19, 10.746], [5.974, 10.103, 13.468], [3.447, 3.196, 14.286], [5.428, 3.924, 3.251], [3.556, 14.239, 8.686], [11.96, 10.066, 10.903], [14.256, 2.162, 12.787]], "Te": [[0.621, 0.562, 5.212], [0.666, 13.06, 11.206], [12.715, 9.614, 6.774], [4.292, 13.335, 4.666], [13.982, 4.652, 3.471]]}}, "structure_relaxed_by_dft": {"cubic_cell_side_angstrom": 14.652, "positions_angstrom": {"As": [[11.59, 0.766, 9.801], [8.665, 1.378, 11.761], [5.995, 7.663, 13.331], [8.203, 1.518, 3.578], [13.251, 6.425, 1.713], [9.259, 0.012, 9.73], [0.998, 9.083, 0.824], [10.936, 3.607, 1.849], [1.837, 3.88, 1.683], [11.429, 9.437, 2.853], [7.536, 3.299, 10.632], [1.889, 13.117, 4.061]], "Sb": [[11.165, 1.372, 0.407], [4.855, 6.624, 5.848], [2.416, 9.574, 4.479], [7.262, 13.56, 13.906], [3.504, 3.42, 7.727], [6.185, 10.773, 10.907], [14.511, 9.599, 11.811], [11.238, 3.079, 8.302], [6.029, 0.778, 8.353], [8.339, 12.44, 3.627], [3.266, 2.74, 3.794], [12.826, 0.057, 3.713], [0.238, 14.259, 8.538], [2.086, 1.176, 12.21], [14.154, 3.712, 10.71], [4.013, 12.251, 7.367], [8.977, 8.493, 11.421], [11.95, 12.706, 11.553], [4.429, 0.981, 1.038], [8.479, 6.394, 8.26], [9.637, 3.423, 5.074], [13.832, 12.638, 0.47], [14.057, 7.015, 5.373], [3.751, 11.873, 13.824], [10.418, 9.367, 5.375], [7.153, 9.841, 6.676], [2.953, 8.271, 9.901], [5.16, 5.502, 1.283], [1.306, 5.997, 12.996], [12.368, 7.444, 8.641], [9.276, 5.025, 13.405], [7.713, 8.504, 3.05]], "Se": [[10.561, 2.798, 12.055], [14.081, 5.705, 7.643], [8.666, 3.118, 7.537], [2.785, 8.084, 12.561], [7.974, 14.544, 5.326], [12.293, 4.787, 0.217], [13.178, 12.248, 2.959], [12.358, 13.724, 8.222], [9.891, 0.153, 2.382], [7.474, 6.777, 5.696], [6.845, 4.423, 12.632], [0.603, 9.188, 9.282], [6.465, 7.704, 10.934], [9.984, 11.93, 5.547], [2.275, 4.313, 5.588], [5.33, 2.395, 10.291], [5.381, 8.123, 2.002], [13.69, 7.142, 12.352], [4.832, 5.594, 8.225], [13.55, 10.002, 0.072], [1.156, 11.529, 5.735], [0.007, 2.22, 8.574], [9.008, 8.981, 8.731], [2.384, 14.449, 14.417], [5.417, 12.736, 1.029], [3.631, 10.766, 10.402], [0.24, 8.985, 3.126], [1.767, 7.773, 6.21], [6.59, 12.135, 7.913], [8.67, 3.873, 1.16], [6.39, 10.584, 4.081], [6.371, 1.343, 14.064], [2.712, 6.11, 1.908], [11.685, 2.083, 5.944], [8.255, 7.546, 14.151], [4.721, 9.007, 7.095], [2.394, 10.985, 1.323], [11.405, 12.731, 14.145], [5.713, 13.296, 11.83], [10.739, 6.146, 7.022], [13.611, 1.032, 1.418], [9.412, 12.563, 10.93], [11.247, 7.001, 2.946], [1.848, 4.862, 10.686], [5.36, 2.272, 6.336], [9.428, 10.216, 1.74], [10.05, 6.249, 10.852], [6.009, 10.127, 13.554], [3.582, 3.264, 14.59], [5.533, 4.053, 3.427], [3.715, 14.363, 8.896], [12.075, 10.125, 11.047], [14.533, 2.389, 12.909]], "Te": [[0.719, 0.604, 5.05], [0.724, 13.487, 11.315], [12.741, 9.723, 6.89], [4.387, 13.507, 4.817], [14.165, 4.757, 3.555]]}}, "run_times": ["melt and quench on a learned NEP in LAMMPS, and an anneal on PET-MAD-S 1.6, 6 runs (98 to 102 atoms): 1,132 to 1,715 s each on 4 vCPUs (AMD EPYC).", "r²SCAN+rVV10 relaxation in VASP, 6 runs (98 to 102 atoms): 338 to 1,328 s each on 16 vCPUs (AMD EPYC).", "r²SCAN response to a field in VASP, 4 runs (98 to 102 atoms): 1,167 to 1,366 s each on 16 vCPUs (AMD EPYC, Intel Xeon).", "r²SCAN+rVV10 force constants in VASP, 4 runs (98 to 102 atoms): 364 to 482 s each on 16 vCPUs (AMD EPYC, Intel Xeon).", "r²SCAN+rVV10 elastic constants in VASP, 6 runs (98 to 102 atoms): 651 to 1,120 s each on 16 vCPUs (AMD EPYC, Intel Xeon).", "HSE06 levels in VASP, 4 runs (98 to 102 atoms): 163 to 256 s each on 16 vCPUs (AMD EPYC, Intel Xeon).", "r²SCAN optical spectrum in VASP, 4 runs (98 to 102 atoms): 369 to 708 s each on 16 vCPUs (AMD EPYC, Intel Xeon)."]}